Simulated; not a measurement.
{"formula": "Rb3Sc3HfS8", "space_group": "R-3m", "property": "effective masses", "method": {"name": "r²SCAN+rVV10 without spin–orbit coupling or phonons, as the bare bands' conductivity masses, averaged over each edge's carriers at 300 K", "program": "The DFT code and BoltzTraP2 26.3.1", "known_error": "In our tests against HSE06 with spin–orbit coupling, r²SCAN's mean masses were 8% off for the electrons of 12 semiconductors and 13% off for the holes of nine, which were mostly too light."}, "notes": ["A carrier's mass is the harmonic mean over directions.", "The distance to the next band is the least at one k-point, among the states within 0.1 eV of the edge.", "Spin–orbit coupling splits a degenerate valence top, and can make the holes' density-of-states mass lighter.", "The remaining notes are on the crystal's structure and ground state.", "The gap in r²SCAN+rVV10 is typically 20 to 30% too narrow, by our tests."], "structure": {"cell": {"a": 7.517, "c": 23.106}, "sites": [["Rb", "9d", 0.5, 0, 0.5], ["Sc", "9e", 0.5, 0, 0], ["Hf", "3a", 0, 0, 0], ["S", "6c", 0, 0, 0.2725], ["S", "18h", 0.1646, 0.8354, 0.061]], "relaxed_in": "r²SCAN+rVV10", "starting_structure": "a calculated one from the Alexandria database"}, "values": {"electron_mass_mₑ": 0.73, "electron_masses_by_direction_mₑ": {"in the ab plane": 0.61, "along c": 1.2}, "electron_density_of_states_mass_mₑ": 0.7, "effective_density_of_conduction_states_at_300_K_per_cm3": 1.5e+19, "conduction_bottom_at": "Γ", "distance_to_the_next_conduction_band_eV": 0.18, "hole_mass_mₑ": 0.72, "hole_masses_by_direction_mₑ": {"in the ab plane": 0.49, "along c": 15}, "hole_density_of_states_mass_mₑ": 1.9, "effective_density_of_valence_states_at_300_K_per_cm3": 6.7e+19, "valence_top_at": "Γ", "distance_to_the_next_valence_band_eV": 0.0}, "ground_state": {"method": "r²SCAN+rVV10", "program": "dft", "energy_above_hull_meV_per_atom": 2, "magnetic_order": "none"}, "notes_on_the_results": {"notes": ["Two bands meet at the valence top, to within 5 meV."]}, "run_times": {"this_property": ["r²SCAN+rVV10 single point with band energies, 6 runs (15 atoms, 25 k-points): from 5 s (bands at 28 k-points) to 22 s (bands at 320 k-points) on 16 vCPUs (AMD EPYC), summing to 73 s.", "BoltzTraP2, band interpolation and Boltzmann transport (15 atoms, 5 bands, 312 irreducible k-points): 9 s on 4 vCPUs (Intel Xeon).", "Together these used 20 vCPU-minutes."]}}